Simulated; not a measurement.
{"material": "amorphous HoYO₃ on 4H-SiC", "family": "amorphous insulators on GaN and silicon carbide", "design": {"channel": "4H-SiC", "host": "Ho", "guest": "Y", "share": 0.5, "nitrogen": 0}, "what": "band alignment of amorphous HoYO₃ on 4H-SiC(0001)", "method": "The line-up is the mean of 4 stacks in r²SCAN, and the insulator's edges are the median of 3 vibrating cells in dielectric-dependent PBE0. All were quenched with the learned potential PET-MAD. The channel's edges are HSE06's, with spin–orbit coupling. The code is our DFT code, but for the channel's lattice and spin–orbit shift and the permittivity, which are VASP's. The interfaces are abrupt, with no interlayer. A stack has a gap if r²SCAN gives it over 0.3 eV at its one k-point. The others are averaged in, and the barriers are unsound if they are the majority. VASP is version 6.6.1, in our patched build r9 for the channel, and its unpatched build for the permittivity. Stacks and cells of the glass are tested by their structures, with limits of our own, and those that fail are left out of the means. A stack fails if no chain of bonds leads through its insulator, if it holds a molecule of N₂, or if it partly crystallised. A cell of the glass fails for either of the last two reasons, and also counts as partly crystallised if neighbouring cations' bond-order vectors q₆ overlap by over 0.5 on average. One with a bond between two anions is also run in r²SCAN on 2×2×2 k-points, and fails unless it has a gap of at least 0.5 eV there. Any that fail several tests are counted under only one. The method's own check against measurements was made without these tests. The optical permittivity is from r²SCAN in VASP.", "check_against_measurements": {"summary": "Barriers for holes were compared with 18 photoemission values from three groups, mostly of simple oxides on GaN. A change of insulator within one group's values was 0.63 eV off, against 1.03 eV for predicting no change, but among the metal oxides alone it was hardly better than predicting no change. Barriers for electrons failed the same check (1.6 eV off, no better than no change), and oxynitrides, the interface's own dipole and the other properties are unchecked.", "properties": {"barrier for holes": {"bar": "missed, with an error in a change of 0.63 eV, where 0.5 was allowed and predicting no change gives 1.03", "least_change_taken_as_resolved": "0.65 eV"}}, "failed": {"barrier for electrons": "an error in a change of 1.63 eV, against a bar of 0.50 and 1.60 for predicting no change"}}, "known_limit": "Against 12 measured cases on GaN and SiC, ten of this method's conduction edges were within about 0.8 eV, as often high as low. MgO's was about 3 eV too low, and that of an oxide of Al and Ti 1.5 eV too high. So a change in the barrier for electrons between insulators was no better than predicting none. Where our DFT code holds a lanthanide's 4f shell in the core, it uses pslibrary's PAW files with an added f projector. That projector was set by agreement with VASP, so a repeat in VASP isn't wholly independent.", "caveats": ["The learned potential treated Ho as Y. DFT has Ho with its 4f shell in the core, so the edges leave out any 4f levels.", "By our own rule, a cell is partly crystallised if its cations' strongest Bragg peak is over half a perfect crystal's. Glassy ones have 0.15 to 0.4 of it, and some lie between.", "The hybrid's gaps of these glasses can miss those of real films by about 2 eV either way. Silica's is 9.9 eV against a measured 8.9 (Afanas'ev and Stesmans, 2000), and MgO's barriers on GaN are 2.3 eV for holes and 0.1 for electrons, against a measured 1.2 and 2.8 (Supardan and colleagues, 2019)."], "percent_of_stacks_with_a_gap": null, "channel_gap_ev": 3.137, "values": {"electron_barrier_ev": null, "hole_barrier_ev": null, "insulator_gap_ev": 5.697, "density_g_cm3": 6.719, "optical_permittivity": 3.784}, "standard_errors_of_sampling": {"electron_barrier_ev": null, "hole_barrier_ev": null, "insulator_gap_ev": 0.131, "density_g_cm3": 0.012, "optical_permittivity": 0.034}, "tests_of_the_structures": {"stacks": {"calculated": 10, "passed": 4, "partly_crystallised": 6}, "cells_of_the_glass": {"calculated": 6, "passed": 3, "partly_crystallised": 3}}, "definitions": "The barrier for holes is the channel's valence edge less the insulator's, and that for electrons is the insulator's conduction edge less the channel's. By our own rule, the glass's valence edge passes over one filled level for every 20 anions, which in oxides usually puts it 0.2 to 0.7 eV under the highest, and with nitrogen can put it further. Its conduction edge passes over up to as many empty levels that are spread over fewer than ten atoms.", "notes_on_the_results": {"why_null": "Values of percent_of_stacks_with_a_gap, electron_barrier_ev and hole_barrier_ev that aren't known to be sound are left out."}, "run_times": ["r²SCAN and HSE06 on the channel's crystal in our DFT code (8 atoms): 8 s on 16 vCPUs (Intel Xeon).", "melt, quench and vibrations of the glass with PET-MAD, 6 runs (100 atoms): 1,617 to 1,989 s each on 4 vCPUs (Intel Xeon).", "r²SCAN relaxation of the glass in our DFT code, 6 runs (100 atoms): 175 to 1,210 s each on 16 vCPUs (Intel Xeon).", "levels of the glass in our DFT code, once with HSE06 and twice with dielectric-dependent PBE0, 6 runs (100 atoms): 200 to 549 s each on 16 vCPUs (AMD EPYC, Intel Xeon).", "melt and quench of the insulator on the channel with PET-MAD, 10 runs (270 atoms): 1,146 to 2,612 s each on 16 vCPUs (AMD EPYC).", "r²SCAN relaxation of the stack in our DFT code, 10 runs (366 atoms): 250 to 717 s each on 16 vCPUs (Intel Xeon)."]}